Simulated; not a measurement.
{"conductor": "CoSi2 (fluorite)", "grain_boundary": "asymmetric 48.9° boundary (1 -4 0)/(-10 -2 7) (Σ51)", "series": ["Asymmetric high-angle grain boundaries in CoSi2 (fluorite)", "The asymmetric 48.9° boundary (1 -4 0)/(-10 -2 7) (Σ51) in cubic conductors"], "method_of_the_energies": "Plane-wave PAW DFT in our DFT code, at 0 K, without vibrations or spin–orbit coupling. The periodic cell has 456 atoms, and two boundaries about 17 Å apart, which an inversion makes alike. r²SCAN relaxed its atoms (to 0.015 eV/Å, on a coarser mesh, and without the program's test for saddles) and its third vector. The energies are single points on a mesh of 12 k-points in the whole zone, in a single layer along the normal, with a Gaussian smearing of 0.15 eV extrapolated to none, and with the search for lower electronic states on. Those in PBEsol and RPBE are on r²SCAN's structures, scaled evenly to each method's own bulk volume. The plane waves fade out smoothly around 510 eV in r²SCAN, 450 eV in PBEsol and 450 eV in RPBE. The boundary's energy is the excess over the perfect crystal, on the same k-points in the plane, so that much of their error cancels.", "method_of_the_resistance": "Landauer transmission at zero bias between two semi-infinite perfect crystals, from plane-wave PAW DFT in our DFT code, in r²SCAN, PBEsol and LAK (the meta-GGA of Lebeda, Aschebrock and Kümmel), all on one structure. The junction's potential comes from a slab of 653 atoms, with about 15 Å or more of each crystal, k-points that span 38 Å or more, a Gaussian smearing of 0.1 eV and no search for lower electronic states. Each crystal's potential comes from a bulk run of its own. The plane waves fade out smoothly around 510 eV in r²SCAN, 390 eV in PBEsol and 570 eV in LAK. The conductance per area, G, is averaged over the electrons' energies at 300 K, with the atoms at rest, and is summed over 34 inequivalent k-points in r²SCAN, on a fixed mesh of 8×8. With G₁ and G₂ the perfect crystals' ballistic conductances, the specific resistance is 1/G − (1/G₁ + 1/G₂)/2, a formula that takes the arriving electrons' directions to be randomised. 1 fΩ m² is 10⁻¹⁵ Ω m². The junction is one boundary of the periodic cell, cut midway to the next on each side, and not relaxed again. The program's second, refined self-consistent run was left out.", "structure_found_by": "Learned potentials only proposed the structures. 4 independent searches, and one more from their best, made 5,219 trials on the learned PET-MAD-XS, many with annealing, that varied the grains' slide and the boundary's number of atoms, and exchanged unlike atoms, at the crystal's own composition. The learned PET-MAD ranked the best, and another learned potential annealed the lowest again. r²SCAN relaxed 32 candidates, and this is the lowest that ended soundly, as the relaxation's mesh ranked them. No larger repeat was tried, and the search kept the boundary to a layer about 10 Å thick.", "tests": "These tests began from our usual meshes, which have a single layer of k-points along the normal. We tested one randomly drawn high-angle boundary in each of nine conductors, in r²SCAN. Grains about 1.7 times as thick changed the energy by at most 3%. Outside MoSi2, they changed the resistance by 4% in Cu and by under 2% in the rest. In six, 18 Å of each crystal in place of 11, and a finer sum over k-points, each changed the resistance by under 1%. MoSi2's changed by 7% with a longer slab and by 2% with a finer sum. Searches twice as long, from other seeds, changed the energy by at most 1.9% for eight boundaries in elemental metals and eight in compounds, but two of their resistances by 5 and 9%. For one boundary each in CoAl, RhAl, IrAl, NiSi and NiSi2, 22 Å of each crystal in place of 15 changed the resistance by at most 0.4%, though a crystal's potential had strayed by up to 0.5 eV. On 15 ordered grain boundaries in 11 conductors, 25 Å of each crystal in the slab changed the resistance by at most 0.5%. As a second code, SIESTA with TBtrans repeated 21 of our smaller general boundaries and faults in PBEsol, on the same structures and by the same formula. Of those, 9 had guests, and all were drawn at random. Our DFT code's whole resistance differed from SIESTA's by a median 0.9%, and by at most 19%.", "lab_check": "We found no usable measurement of the resistance of a boundary or fault in such a compound. On elemental metals' clean boundaries this method missed its lab check, as in earlier studies, since real polycrystals resisted up to several times as much. These energies haven't been compared with measurements.", "geometry": {"chosen": "At random, from the boundaries with unlike planes on the two sides that fit a small periodic cell, are turned by over 15° and lie over 10° from a symmetric one, leaving out those near Σ3 to Σ11. It stands for a general boundary, but isn't a draw from a real film's.", "lower grain": {"plane": "(1 -4 0)", "along_x": "[4 1 -3]"}, "upper grain": {"plane": "(-10 -2 7)", "along_x": "[1 -5 0]"}, "disorientation_deg": 48.9, "that_smallest_equivalent_rotation's_axis_from_the_boundary's_normal_deg": 46, "sigma": 51, "largest_strain_of_either_grain_in_the_plane_percent": 0.0, "r²SCAN_lattice_constants_A": [5.316, 5.316, 5.316]}, "doubts": ["Some of these results are doubtful; see the notes after them."], "energy_J_m2": {"r²SCAN": 1.48, "PBEsol": 1.36, "RPBE": 1.2}, "resistance": {"r²SCAN": {"specific_resistance_fOhm_m2": 2.94, "conductance_per_fOhm_m2": 0.2385, "perfect_crystal's_ballistic_conductance_per_fOhm_m2": {"lower grain": 0.793, "upper grain": 0.806}, "percent_of_channels_reflected": {"lower grain": 69.9, "upper grain": 70.4}, "percent_that_must_reflect_for_want_of_a_channel_at_the_same_wavevector_of_this_cell": {"lower grain": 3.0, "upper grain": 4.0}, "change_in_the_resistance_on_every_other_k_point_percent": -0.4}, "PBEsol": {"specific_resistance_fOhm_m2": 2.77, "conductance_per_fOhm_m2": 0.2494, "perfect_crystal's_ballistic_conductance_per_fOhm_m2": {"lower grain": 0.802, "upper grain": 0.81}, "percent_of_channels_reflected": {"lower grain": 68.9, "upper grain": 69.2}, "percent_that_must_reflect_for_want_of_a_channel_at_the_same_wavevector_of_this_cell": {"lower grain": 4.0, "upper grain": 5.0}, "change_in_the_resistance_on_every_other_k_point_percent": -0.3}, "LAK": {"specific_resistance_fOhm_m2": 3.11, "conductance_per_fOhm_m2": 0.2285, "perfect_crystal's_ballistic_conductance_per_fOhm_m2": {"lower grain": 0.785, "upper grain": 0.8}, "percent_of_channels_reflected": {"lower grain": 70.9, "upper grain": 71.4}, "percent_that_must_reflect_for_want_of_a_channel_at_the_same_wavevector_of_this_cell": {"lower grain": 3.0, "upper grain": 5.0}, "change_in_the_resistance_on_every_other_k_point_percent": -0.6}}, "its_range_across_methods_as_percent_of_their_mean": 11.7, "resistivity_that_one_such_boundary_across_a_line_every_10_nm_would_add_uOhm_cm": {"r²SCAN": 29.4, "PBEsol": 27.7, "LAK": 31.1}, "resistance_over_that_of_a_wall_that_scatters_every_electron_at_random": {"r²SCAN": 2.4, "PBEsol": 2.2, "LAK": 2.5}, "copper_by_the_same_methods": {"of": "the same boundary", "specific_resistance_fOhm_m2": {"r²SCAN": 0.196, "PBEsol": 0.195, "LAK": 0.204}, "this_one's_over_that": {"r²SCAN": 15, "PBEsol": 14, "LAK": 15}}, "another_form_of_this_boundary": {"about": "In r²SCAN, the highest form on which one of the searches ended, as the relaxation's mesh ranked them.", "energy_J_m2": 1.53, "specific_resistance_fOhm_m2": 2.53}, "the_boundary": {"about": "In r²SCAN, against the perfect crystal with as many atoms. An atom is disturbed if its dozen or so nearest neighbours lie, as a root mean square, over 0.23 Å from their places on either side, where one of the wrong element counts as missing.", "repeat's_area_A2": 174.8, "excess_volume_A3_per_A2": 0.22, "disturbed_atoms_per_nm2": 57.2, "thickness_of_their_layer_A": 9.5, "change_in_pairs_within_2.48_A_per_nm2": {"Si–Si": 8.6, "Si–Co": -16.0, "Co–Co": 0.0}, "shortest_distances_A": {"Si–Si": {"here": 2.32, "in_the_bulk": 2.66}, "Si–Co": {"here": 2.13, "in_the_bulk": 2.3}, "Co–Co": {"here": 2.48, "in_the_bulk": 3.76}}, "roomiest_hole's_distance_to_its_atoms_A": {"here": 2.45, "in_the_bulk": 2.3}}, "structure": {"repeat_in_the_plane_A": [[13.552, 0.0, 0.0], [4.1699, 12.8946, 0.0]], "lower_crystal": {"fills_the_heights_below_A": -0.161, "vectors_A": [[-3.1274, 4.2982, 0.0], [-10.4246, -4.2982, 0.0], [3.6486, -0.6321, 0.6446]], "atoms_A": [["Co", 0.0, 0.0, 0.0], ["Si", 0.521, 2.023, -0.967], ["Si", 1.564, 6.068, -2.901]]}, "atoms_between_A": [["Co", 7.289, 8.599, -0.05], ["Co", 0.0, 0.0, 0.0], ["Co", 10.433, 4.296, 0.05], ["Si", 15.119, 9.325, 0.291], ["Si", 13.561, 11.47, 0.297], ["Si", 3.131, 7.211, 0.31], ["Si", 4.67, 5.082, 0.335], ["Si", 7.839, 0.76, 0.344], ["Si", 6.251, 2.94, 0.368], ["Co", 7.791, 12.279, 0.611], ["Co", 10.958, 7.923, 0.614], ["Co", 14.079, 3.677, 0.694], ["Si", 5.206, 8.706, 0.917], ["Si", 3.627, 10.865, 0.917], ["Si", 6.77, 6.599, 0.982], ["Si", 11.48, 0.123, 1.0], ["Si", 8.336, 4.437, 1.001], ["Si", 9.927, 2.265, 1.012], ["Co", 11.467, 11.613, 1.239], ["Co", 14.616, 7.308, 1.311], ["Co", 4.15, 3.073, 1.339], ["Si", 8.861, 8.069, 1.546], ["Si", 7.272, 10.25, 1.547], ["Si", 5.72, 12.416, 1.609], ["Si", 13.525, 1.645, 1.624], ["Si", 10.443, 5.927, 1.652], ["Si", 11.992, 3.788, 1.681], ["Co", 15.121, 10.971, 1.917], ["Co", 4.672, 6.714, 1.953], ["Co", 7.838, 2.404, 1.96], ["Si", 10.951, 9.592, 2.187], ["Si", 9.381, 11.787, 2.194], ["Si", 12.505, 7.379, 2.221], ["Si", 3.582, 1.032, 2.227], ["Si", 14.084, 5.302, 2.325], ["Si", 2.069, 3.207, 2.339], ["Co", 5.176, 10.358, 2.506], ["Co", 8.339, 6.091, 2.609], ["Co", 11.469, 1.754, 2.658], ["Si", 13.017, 11.087, 2.849], ["Si", 7.29, 0.364, 2.857], ["Si", 14.654, 8.956, 2.886], ["Si", 5.75, 2.603, 2.93], ["Si", 4.164, 4.704, 2.942], ["Si", 2.608, 6.833, 2.962], ["Co", 8.868, 9.729, 3.121], ["Co", 1.494, 1.17, 3.269], ["Co", 12.008, 5.409, 3.331], ["Si", 4.681, 8.362, 3.531], ["Si", 15.122, 12.601, 3.533], ["Si", 16.669, 10.458, 3.533], ["Si", 6.263, 6.264, 3.537], ["Si", 7.864, 4.036, 3.569], ["Si", 9.369, 1.888, 3.607], ["Co", 12.527, 9.025, 3.755], ["Co", 5.179, 0.566, 3.803], ["Co", 2.062, 4.847, 4.022], ["Si", 6.777, 9.862, 4.058], ["Si", 5.149, 12.004, 4.09], ["Si", 8.333, 7.768, 4.169], ["Si", 9.906, 5.564, 4.183], ["Si", 11.448, 3.383, 4.271], ["Si", 12.977, 1.241, 4.33], ["Co", 13.008, 12.696, 4.502], ["Co", 5.811, 4.244, 4.571], ["Co", 16.195, 8.451, 4.625], ["Si", 8.895, 11.39, 4.661], ["Si", 10.444, 9.208, 4.714], ["Si", 3.129, 0.733, 4.797], ["Si", 1.433, 2.786, 4.877], ["Si", 11.974, 7.075, 4.927], ["Si", 13.53, 4.995, 5.004], ["Co", 6.227, 7.958, 5.205], ["Co", 16.639, 12.024, 5.229], ["Si", 14.05, 8.481, 5.295], ["Co", 9.38, 3.535, 5.295], ["Si", 6.732, 0.066, 5.373], ["Si", 12.54, 10.611, 5.395], ["Si", 3.745, 4.388, 5.475], ["Si", 5.144, 2.187, 5.476], ["Co", 6.821, 11.501, 5.599], ["Si", 2.113, 6.443, 5.691], ["Co", 9.84, 7.28, 5.813], ["Si", 14.546, 12.172, 6.023], ["Co", 12.916, 2.928, 6.027], ["Si", 5.826, 5.916, 6.047], ["Si", 8.796, 1.435, 6.123], ["Si", 4.166, 7.957, 6.191], ["Co", 10.438, 10.857, 6.309], ["Si", 7.28, 3.683, 6.31], ["Si", 16.033, 10.013, 6.353], ["Co", 2.995, 2.422, 6.518], ["Si", 4.786, 11.645, 6.588], ["Si", 9.374, 5.307, 6.601], ["Si", 7.776, 7.478, 6.758], ["Co", 13.564, 6.799, 6.785], ["Si", 6.235, 9.592, 6.807], ["Si", 12.44, 0.787, 6.91], ["Si", 10.787, 2.801, 7.022], ["Co", 6.687, 1.647, 7.083], ["Si", 2.615, 0.149, 7.163], ["Co", 13.827, 9.57, 7.165], ["Si", 8.334, 10.95, 7.178], ["Co", 3.97, 6.042, 7.364], ["Si", 12.983, 4.691, 7.428], ["Si", 9.872, 8.861, 7.444], ["Si", 0.867, 2.297, 7.625], ["Si", 2.691, 4.304, 7.668], ["Si", 10.233, 12.487, 7.718], ["Co", 10.242, 0.649, 7.84], ["Si", 11.975, 10.595, 7.928], ["Co", 10.51, 6.563, 8.317], ["Si", 5.998, 5.29, 8.344], ["Si", 14.565, 11.356, 8.35], ["Co", 0.624, 0.154, 8.397], ["Si", 12.159, 8.178, 8.405], ["Co", 4.617, 3.436, 8.461], ["Co", 7.791, 8.915, 8.637], ["Co", 15.899, 9.645, 8.739], ["Si", 3.161, 1.759, 8.74], ["Si", 3.974, 11.024, 8.757], ["Si", 8.196, 1.251, 8.817], ["Si", 14.485, 7.889, 8.83], ["Co", 7.175, 3.326, 8.844], ["Si", 8.881, 4.888, 8.859], ["Co", 8.302, 12.456, 8.978], ["Si", 5.545, 1.487, 9.057], ["Si", 3.466, 7.555, 9.1], ["Co", 15.392, 5.786, 9.1], ["Si", 11.357, 4.545, 9.185], ["Co", 9.844, 2.886, 9.211], ["Si", 6.711, 10.836, 9.315], ["Si", 13.906, 4.134, 9.627], ["Si", 6.271, 7.418, 9.697], ["Si", 9.203, 10.501, 9.741], ["Co", 13.103, 12.2, 9.79], ["Si", 10.659, 0.906, 9.983], ["Si", 8.832, 7.128, 9.99], ["Co", 1.368, 2.139, 10.0], ["Si", 2.965, 3.912, 10.074], ["Si", 11.833, 10.31, 10.235], ["Co", 7.215, 5.416, 10.263], ["Si", 13.33, 0.549, 10.386], ["Si", 14.414, 10.07, 10.486], ["Si", 5.6, 3.71, 10.515], ["Si", 11.346, 6.701, 10.559], ["Co", 12.914, 8.356, 10.565], ["Co", 5.092, 11.449, 10.668], ["Si", 2.509, 0.227, 10.694], ["Si", 3.421, 9.75, 10.809], ["Co", 6.739, 1.664, 10.896], ["Si", 8.304, 3.347, 10.912], ["Si", 13.976, 6.374, 10.972], ["Si", 9.272, 12.859, 11.12], ["Co", 4.577, 7.803, 11.177], ["Co", 12.383, 4.712, 11.181], ["Si", 2.976, 6.14, 11.318], ["Si", 10.805, 3.047, 11.322], ["Si", 6.002, 9.505, 11.372], ["Si", 11.77, 12.539, 11.622], ["Co", 10.226, 10.825, 11.685], ["Si", 13.392, 2.709, 11.742], ["Co", 11.782, 1.008, 11.846], ["Si", 8.727, 9.172, 11.856], ["Si", 5.605, 5.847, 11.902], ["Si", 14.346, 12.241, 11.933], ["Co", 4.002, 4.152, 12.013], ["Co", 9.722, 7.217, 12.127], ["Si", 2.426, 2.437, 12.14], ["Si", 11.353, 8.831, 12.207], ["Si", 8.186, 5.522, 12.354], ["Si", 17.063, 11.938, 12.39], ["Co", 15.475, 10.298, 12.455], ["Si", 5.104, 2.167, 12.567], ["Si", 13.948, 8.569, 12.598], ["Co", 3.528, 0.493, 12.682], ["Si", 10.8, 5.255, 12.773], ["Si", 6.093, 11.708, 12.818], ["Si", 3.002, 8.288, 12.931], ["Co", 9.256, 3.565, 12.931], ["Co", 15.026, 6.584, 13.005], ["Si", 7.691, 1.861, 13.024], ["Si", 13.423, 4.934, 13.215], ["Co", 7.104, 9.67, 13.28], ["Si", 8.679, 11.389, 13.288], ["Si", 5.536, 7.971, 13.393], ["Si", 10.253, 1.55, 13.489], ["Co", 12.857, 12.742, 13.588], ["Si", 2.457, 4.612, 13.66], ["Si", 11.31, 11.05, 13.719], ["Co", 14.437, 2.933, 13.748], ["Si", 8.189, 7.68, 13.865], ["Si", 12.864, 1.254, 13.888], ["Co", 6.615, 6.027, 13.942], ["Si", 5.053, 4.341, 14.066], ["Si", 13.928, 10.771, 14.116], ["Co", 12.381, 9.071, 14.203], ["Si", 10.785, 7.393, 14.253], ["Si", 1.943, 0.966, 14.318], ["Co", 4.544, 12.177, 14.417], ["Si", 16.519, 10.485, 14.513], ["Si", 7.662, 4.047, 14.515], ["Co", 6.104, 2.359, 14.61], ["Si", 13.44, 7.084, 14.682], ["Si", 4.533, 0.678, 14.763], ["Co", 11.844, 5.434, 14.817], ["Si", 5.558, 10.177, 14.931], ["Si", 10.291, 3.744, 14.967], ["Co", 4.002, 8.489, 14.996], ["Si", 2.455, 6.796, 15.113], ["Si", 7.122, 0.372, 15.186], ["Co", 9.728, 11.574, 15.291], ["Si", 8.171, 9.876, 15.356], ["Si", 12.876, 3.444, 15.372], ["Co", 11.319, 1.756, 15.505], ["Si", 5.047, 6.511, 15.566], ["Si", 9.752, 0.073, 15.618], ["Co", 3.493, 4.825, 15.693], ["Si", 10.789, 9.582, 15.793], ["Si", 1.925, 3.148, 15.8], ["Co", 9.236, 7.896, 15.878], ["Si", 7.66, 6.214, 15.998], ["Si", 16.537, 12.672, 16.045], ["Co", 14.977, 10.99, 16.151], ["Si", 13.429, 9.288, 16.231], ["Si", 4.535, 2.85, 16.234], ["Co", 2.96, 1.177, 16.374], ["Si", 10.272, 5.918, 16.442], ["Si", 5.575, 12.379, 16.466], ["Co", 8.705, 4.236, 16.554]], "upper_crystal": {"fills_the_heights_above_A": 16.607, "vectors_A": [[13.552, 0.0, 0.0], [4.1699, 12.8946, 0.0], [5.7336, 3.0762, 0.2149]], "atoms_A": [["Co", 8.705, 4.236, 16.554], ["Si", 7.663, 6.216, 16.016], ["Si", 5.578, 10.177, 14.942]]}}, "notes_on_the_results": {"doubts": ["In r²SCAN another form, within 0.05 J/m² of this one, resists 14% less."]}, "run_times": ["r²SCAN relaxation of the bulk, in our DFT code (3 atoms): 9 s on 16 vCPUs (AMD EPYC).", "search for the boundary's low forms, on the learned potentials PET-MAD-XS and PET-MAD, 5 runs: 10,269 to 10,803 s each on 32 vCPUs (AMD EPYC, Intel Xeon).", "anneals by molecular dynamics, and relaxations with a learned potential, and not DFT, 3 runs (423 to 456 atoms): 714 to 855 s each on one shared H100.", "r²SCAN relaxation of a form of the boundary, in our DFT code, 32 runs (423 to 459 atoms): 16 to 44 s each on one H100.", "r²SCAN single points of the grains' perfect crystals, in our DFT code, 2 runs (3 atoms): 7 to 19 s each on one H100.", "r²SCAN single point of the bicrystal, in our DFT code, 2 runs (447 to 456 atoms): 147 to 173 s each on one H100.", "PBEsol relaxation of the bulk, in our DFT code (3 atoms): 7 s on 16 vCPUs (AMD EPYC).", "PBEsol single point of the bicrystal, in our DFT code (456 atoms): 71 s on one H100.", "PBEsol single points of the grains' perfect crystals, in our DFT code (3 atoms): 14 s on one H100.", "RPBE relaxation of the bulk, in our DFT code (3 atoms): 10 s on 16 vCPUs (AMD EPYC).", "RPBE single point of the bicrystal, in our DFT code (456 atoms): 76 s on one H100.", "RPBE single points of the grains' perfect crystals, in our DFT code (3 atoms): 11 s on one H100.", "r²SCAN transmission in our DFT code, 2 runs (647 to 653 atoms): 926 to 974 s each on one H100.", "PBEsol transmission in our DFT code (653 atoms): 593 s on one H100.", "LAK transmission in our DFT code (653 atoms): 1,240 s on one H100."]}